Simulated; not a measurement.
{"title": "CF₃I breaking its C–I bond, on bare rutile GeO₂(110)", "sort": "an etchant's dissociation", "process": "chemical etching, by neutral molecules or atoms in a vacuum, with no ions, light or solvent", "equation": "the surface + CF₃I(g) → CF₃ (on 1 O) + I (on 1 Ge)", "notation": "A star marks an atom that is bound to the rest of the solid, a dot a dangling bond, and (g) one molecule or atom in the gas.", "surface": "bare rutile GeO₂(110).", "molecules": ["CF₃I, trifluoroiodomethane"], "series": [{"series": "A molecule breaks one of its bonds on a bare surface (the surface: bare rutile GeO₂(110))", "what_changes": "the etchant", "here": "CF₃I"}, {"series": "A molecule breaks one of its bonds on a bare surface (the etchant: CF₃I)", "what_changes": "the surface and its site", "here": "bare rutile GeO₂(110)"}], "method": {"slab": "The slab was cut from the bulk crystal, with 4 trilayers, of which the lowest 2 are held. Its back is bare and relaxed. For this record DFT relaxed all but the 72 held atoms of the slab's 144 (Ge₄₈O₉₆), in a periodic cell of 10.62 by 10.62 Å at 72° (1.07 nm²) that is 30 Å high. The cell's sides and the held atoms' places were set beforehand, with our DFT code, another plane-wave PAW code.", "dft": "Plane-wave PAW DFT in VASP 6.6.1, with a cutoff of 500 eV, the Γ point alone, Gaussian smearing of 0.01 eV and a dipole correction. Each gas is one molecule in a box, at the same cutoff. The PAW datasets are VASP's C_GW_new, F_GW_new, Ge_d, I and O_GW_new, whose projectors are applied in real space on slabs. Structures were converged on r²SCAN+rVV10's own forces, to 0.03 eV/Å unless a doubt says otherwise, by our optimiser, in which a learned potential only chooses the next point. Each energy is then a single point from a fresh start, with its total moment held at a whole number. Where a closed shell on a slab had orbitals that polarise easily, or a narrow gap, a start with opposed moments was tried too, and a triplet if that won, if the gap was narrow or, in r²SCAN+rVV10, if one atom had filled and empty levels close together. A molecule with a small gap was tried at other total moments. Other methods began from r²SCAN+rVV10's moments, and on a slab kept an open shell's total. The lowest state is given, and that search can miss a lower one. The values in HSE06-D3(BJ), rev-vdW-DF2 and RPBE are such single points on r²SCAN+rVV10's structures, and not those methods' own minima or saddles. RPBE has no dispersion term, so can put a state that dispersion binds, as it does a large adsorbed molecule, far too high. Short launches in RPBE start each run, seed its spins, and print the charges of r²SCAN+rVV10's orbitals, which they then hold still. Their energies and forces, of which VASP can warn, aren't used. HSE06's exact exchange is on VASP's coarser grid (PRECFOCK = Fast), which by an estimate puts about 1% of such cases off by 0.02 to 0.05 eV, or over 10% of a small value.", "search": "Paths were searched with the potential PET-MAD (PET-MAD-S 1.6, learned from r²SCAN without spin), with D3(BJ) added. From 1 choice of reacting atoms it relaxed 95 poses with the bonds half made, tried to climb from 2 of them to saddles, and drove the bonds from 10 other starts, and found 12 paths, repeats included. 4 of the lowest paths were then tried in DFT. The record gives one that runs downhill from the gas if there is one, and otherwise the lowest, preferring those without side reactions. Each saddle has a negative curvature in DFT, and was followed down on both sides. A lower path, or another reaction altogether, may exist. Any barrier between the gas and the path's start wasn't searched for in DFT. Beside those counts, a second search from 21 new starts, with another learned potential, offered DFT two further paths. The lowest product was sought from poses of the whole gas, and then by 204 relaxations in another learned potential, with the fragments set down at random sites or as in like cases' products. DFT relaxed 3 of the forms that those searches gave. The times that are listed leave out those searches' runs on the potentials.", "zero_point_terms": "They are harmonic, from the vibrations of 14 atoms at and around the reacting bonds, with all the others held. DFT's are from central differences of 0.03 Å, which soften the turning of an X–H, so that a free H₂'s or HF's reads up to about 200i cm⁻¹. "}, "known_errors": ["This sort of step hasn't been checked against measurements. Where 17 saddles from the same search were set against experiments, mostly for small molecules on silicon and metals, r²SCAN+rVV10's energy from the gas was off by 0.38 eV on average (70% of their mean size), and too low in 16. These checks, and any counts of repeated searches, are from calculations in our DFT code, another code. The quickest 26 of 28 steps that were searched afresh in both codes had the same sort of outcome, though in one a search found only a part of the path. Their r²SCAN+rVV10 barriers and other energies differed by a mean 0.018 eV (under 2%), and by at most 0.05 eV but for two reaction energies (0.13 and 0.28 eV), whose searches probably found different products. The other 2 weren't compared.", "In a random 44 steps with a whole barrier, a harder search from another seed moved that by a mean 0.04 eV (3%), and lowered no highest saddle by over 0.05 eV, but in two it found only a barrier 0.3 or 0.5 eV (5 or 48%) higher. Of eight with a partial or stray path, it lowered one by 1.05 eV (75% of those barriers' mean). Of 11 with no barrier, it gave a saddle in one. ", "Energies are electronic ones, extrapolated to no smearing, with no zero-point, thermal or entropy terms and no spin–orbit coupling. They hold for this slab and coverage, and the slab's size wasn't varied for this case.", "The usual search tries only some starts, at nearby pairs of sites, so for a dissociation it can miss a much easier route, such as an attack from another side or by a farther atom."], "doubts": ["Binding on this face changes with the number of layers. On the bare slab, split water is bound about 0.1 eV (7%) more weakly than with five or six."], "reacting_bonds": {"mechanism_searched": "One C–I bond parts. The halves were drawn towards open atoms of the surface, but are free to end anywhere, or to part further.", "site_and_mechanism": "with I drawn to Ge and C to O", "bonds_to_break": ["I149–C145"], "pairs_that_the_search_drew_together": ["Ge115–I149", "O139–C145"]}, "outcome": "One saddle was found on the path.", "values": [{"quantity": "barrier", "definition": "The energy of the saddle less that of the path's start.", "eV": {"r²SCAN+rVV10": 1.7, "HSE06-D3(BJ)": 1.92, "rev-vdW-DF2": 1.68, "RPBE": 1.93}, "agreement": "The slab's 3 methods with dispersion span 0.24 eV, or 14% of r²SCAN+rVV10's value.", "zero_point_term_to_add_eV": {"r²SCAN+rVV10": -0.01}}, {"quantity": "saddle's energy from the gas", "definition": "The energy of the saddle less that of the reactants apart. It's negative where the saddle lies below the gas's level.", "eV": {"r²SCAN+rVV10": 0.93, "HSE06-D3(BJ)": 1.16, "rev-vdW-DF2": 1.0, "RPBE": 2.07}, "agreement": "The slab's 3 methods with dispersion agree on the sign, and span 0.23 eV, or 25% of r²SCAN+rVV10's value. RPBE, without dispersion, has the same sign as r²SCAN+rVV10.", "zero_point_term_to_add_eV": {"r²SCAN+rVV10": 0.0}}, {"quantity": "reverse barrier", "definition": "The energy of the saddle less that of the path's end.", "eV": {"r²SCAN+rVV10": 2.83, "HSE06-D3(BJ)": 3.08, "rev-vdW-DF2": 2.56, "RPBE": 2.43}, "agreement": "The slab's 3 methods with dispersion span 0.52 eV, or 18% of r²SCAN+rVV10's value.", "zero_point_term_to_add_eV": {"r²SCAN+rVV10": -0.04}}, {"quantity": "largest rise", "definition": "Each method's own largest rise from one state to a later one, between the reactants and the products, among the states that it calculated. In r²SCAN+rVV10 it's from the path's start to the saddle.", "eV": {"r²SCAN+rVV10": 1.7, "HSE06-D3(BJ)": 1.92, "rev-vdW-DF2": 1.68, "RPBE": 2.07}, "agreement": "The slab's 3 methods with dispersion span 0.24 eV, or 14% of r²SCAN+rVV10's value.", "zero_point_term_to_add_eV": {"r²SCAN+rVV10": -0.01}}, {"quantity": "adsorption energy", "definition": "The energy of the path's start less that of the reactants apart. It's negative where the gas binds, before it reacts. Only places near the reacting sites were searched.", "eV": {"r²SCAN+rVV10": -0.77, "HSE06-D3(BJ)": -0.76, "rev-vdW-DF2": -0.68, "RPBE": 0.14}, "agreement": "The slab's 3 methods with dispersion agree on the sign, and span 0.09 eV, or 12% of r²SCAN+rVV10's value. RPBE, without dispersion, has the opposite sign to r²SCAN+rVV10.", "zero_point_term_to_add_eV": {"r²SCAN+rVV10": 0.02}}, {"quantity": "reaction energy", "definition": "The energy of the path's end less that of the reactants apart. It's negative where the step releases energy. The product is the minimum in which this path ends, and may not be the lowest.", "eV": {"r²SCAN+rVV10": -1.9, "HSE06-D3(BJ)": -1.92, "rev-vdW-DF2": -1.56, "RPBE": -0.36}, "agreement": "The slab's 3 methods with dispersion agree on the sign, and span 0.36 eV, or 19% of r²SCAN+rVV10's value. RPBE, without dispersion, has the same sign as r²SCAN+rVV10.", "zero_point_term_to_add_eV": {"r²SCAN+rVV10": 0.05}}], "rate_constants": {"about": "log₁₀ of rates in s⁻¹ over one saddle at one site, by harmonic transition-state theory. Each takes its method's energies, and r²SCAN+rVV10's quantum vibrations of the atoms that the zero-point terms cover, with those under 50 cm⁻¹ raised to that. The spread is that of the methods with dispersion. It isn't the whole error, since tunnelling, other paths, anharmonic motion and the other atoms' entropy are left out. None is given where a barrier is too low for the theory, or from a molecule that the method binds by under 3kT. They haven't been checked against measurements, and aren't rates of growth or etching.", "tables": [{"of": "From the gas over the saddle. It's for a free site and an ideal gas at 1 Torr, and holds while adsorbed molecules mostly desorb again. None is given where they would mostly fill the site.", "rates": [{"celsius": 25, "log10_per_second": {"r²SCAN+rVV10": null, "HSE06-D3(BJ)": null, "rev-vdW-DF2": -16.8, "RPBE": -34.9}}, {"celsius": 250, "log10_per_second": {"r²SCAN+rVV10": -8.3, "HSE06-D3(BJ)": -10.6, "rev-vdW-DF2": -9.0, "RPBE": -19.4}, "spread_in_decades": 2.3}, {"celsius": 600, "log10_per_second": {"r²SCAN+rVV10": -4.3, "HSE06-D3(BJ)": -5.7, "rev-vdW-DF2": -4.7, "RPBE": -10.9}, "spread_in_decades": 1.4}]}, {"of": "From the path's start over the saddle. The molecule can desorb instead, so this doesn't rank gases by how readily they react.", "rates": [{"celsius": 25, "log10_per_second": {"r²SCAN+rVV10": -16.1, "HSE06-D3(BJ)": -19.9, "rev-vdW-DF2": -15.8, "RPBE": null}, "spread_in_decades": 4.1}, {"celsius": 250, "log10_per_second": {"r²SCAN+rVV10": -3.8, "HSE06-D3(BJ)": -5.9, "rev-vdW-DF2": -3.6, "RPBE": null}, "spread_in_decades": 2.3}, {"celsius": 600, "log10_per_second": {"r²SCAN+rVV10": 2.8, "HSE06-D3(BJ)": 1.5, "rev-vdW-DF2": 2.9, "RPBE": null}, "spread_in_decades": 1.4}]}, {"of": "Backwards from the path's end over the saddle.", "rates": [{"celsius": 25, "log10_per_second": {"r²SCAN+rVV10": -34.2, "HSE06-D3(BJ)": -38.5, "rev-vdW-DF2": -29.7, "RPBE": -27.4}, "spread_in_decades": 8.8}, {"celsius": 250, "log10_per_second": {"r²SCAN+rVV10": -13.8, "HSE06-D3(BJ)": -16.2, "rev-vdW-DF2": -11.2, "RPBE": -9.9}, "spread_in_decades": 5.0}, {"celsius": 600, "log10_per_second": {"r²SCAN+rVV10": -2.9, "HSE06-D3(BJ)": -4.4, "rev-vdW-DF2": -1.4, "RPBE": -0.6}, "spread_in_decades": 3.0}]}]}, "notes": ["A separate search over sites and conformers found no product of this equation alone that lies more than 0.05 eV below this path's."], "states": {"about": "All of these are r²SCAN+rVV10's, unless a key names another method. An atom's number is its place in the cell, and a bonded neighbour is any atom within about 1.3 times the sum of the covalent radii, which at a saddle can be a mere contact. Energies count from the surface before the step, with any arriving gas far away. An imaginary wavenumber is from DFT's curvature along a direction that the optimiser's model gave, so its size is roughly a lower limit. Stiff vibrations are the harmonic ones above 1300 cm⁻¹, of the atoms around the reacting bonds alone. A slab's gap and edges are those of the whole thin slab at its k-points, surface states and underside included, so they aren't the material's own. Where a molecule has no bound empty level, its LUMO is a state of its box. The dipole is the whole cell's, and is positive where its positive end is on top. Bader's charges are from VASP's smooth valence density, in basins that critic2 found, and in tests lay up to 0.23 e from those of our DFT code (about 6% of Si's, and 10% of H's). ", "in_order": [{"state": "the surface before the step", "is": "a minimum", "bonded_neighbours_Å": {"Ge115": "O103 1.80, O138 1.87, O127 1.87, O132 1.87, O133 1.87", "O139": "Ge121 1.79, Ge126 1.79"}, "bader_charges_e": {"Ge115": 2.5, "O139": -1.21}, "gap_eV": {"r²SCAN+rVV10": 2.26, "HSE06-D3(BJ)": 3.49}, "band_edges_from_the_vacuum_eV": {"r²SCAN+rVV10": {"highest_filled": -8.29, "lowest_empty": -6.03}, "HSE06-D3(BJ)": {"highest_filled": -9.18, "lowest_empty": -5.68}}, "dipole_e_Å": -0.01}, {"state": "the arriving gas", "is": "a molecule of CIF₃", "lengths_Å": {"I149–C145": 2.16}, "bonded_neighbours_Å": {"C145": "F147 1.33, F148 1.33, F146 1.33, I149 2.16", "I149": "C145 2.16"}, "bader_charges_e": {"C145": 1.85, "I149": 0.13}, "homo_lumo_gap_eV": {"r²SCAN+rVV10": 4.69, "HSE06-D3(BJ)": 5.58}}, {"state": "the path's start", "is": "a minimum", "energy_eV": -0.77, "lengths_Å": {"I149–C145": 2.2, "Ge115–I149": 3.06, "O139–C145": 3.25}, "bonded_neighbours_Å": {"Ge115": "O103 1.85, O133 1.87, O138 1.88, O127 1.88, O132 1.88, I149 3.06", "O139": "Ge126 1.79, Ge121 1.79", "C145": "F148 1.32, F146 1.32, F147 1.33, I149 2.20", "I149": "C145 2.20, Ge115 3.06"}, "bader_charges_e": {"Ge115": 2.43, "O139": -1.21, "C145": 1.89, "I149": 0.21, "sum over the atoms from the gas": 0.14}, "gap_eV": {"r²SCAN+rVV10": 2.29, "HSE06-D3(BJ)": 3.29}, "dipole_e_Å": 0.26}, {"state": "the saddle", "is": "a saddle", "energy_eV": 0.93, "lengths_Å": {"I149–C145": 3.04, "Ge115–I149": 2.71, "O139–C145": 2.2}, "stiff_vibrations_per_cm": [1398], "bonded_neighbours_Å": {"Ge115": "O127 1.89, O132 1.89, O133 1.90, O138 1.90, O103 1.94, I149 2.71", "O139": "Ge121 1.84, Ge126 1.84", "C145": "F148 1.28, F146 1.29, F147 1.30", "I149": "Ge115 2.71"}, "bader_charges_e": {"Ge115": 2.33, "O139": -1.18, "C145": 2.32, "I149": -0.2, "sum over the atoms from the gas": 0.22}, "gap_eV": {"r²SCAN+rVV10": 1.45, "HSE06-D3(BJ)": 2.14}, "dipole_e_Å": 0.65}, {"state": "the path's end", "is": "a minimum", "energy_eV": -1.9, "lengths_Å": {"I149–C145": 3.78, "Ge115–I149": 2.57, "O139–C145": 1.37}, "bonded_neighbours_Å": {"Ge115": "O132 1.89, O127 1.89, O133 1.92, O138 1.92, O103 2.12, I149 2.57", "O139": "C145 1.37, Ge121 2.01, Ge126 2.01", "C145": "F147 1.32, F148 1.32, F146 1.37, O139 1.37", "I149": "Ge115 2.57"}, "bader_charges_e": {"Ge115": 2.21, "O139": -1.25, "C145": 2.52, "I149": -0.28, "sum over the atoms from the gas": 0.27}, "gap_eV": {"r²SCAN+rVV10": 1.07, "HSE06-D3(BJ)": 1.9}, "dipole_e_Å": 0.03}]}, "structures": {"about": "Positions in Å of the reacting groups and the atoms that hold them, with the vacuum along +z. The minima and saddles are r²SCAN+rVV10's. The slab is periodic in its plane, so two bonded atoms may be printed a cell apart.", "the path's start": "O103 8.80 2.51 14.71; Ge115 8.79 2.53 16.56; Ge121 11.77 0.86 16.86; Ge126 9.44 -0.83 16.86; O127 9.29 4.34 16.67; O132 6.92 2.62 16.68; O133 10.65 2.45 16.77; O138 8.28 0.74 16.77; O139 10.60 0.02 17.93; C145 9.74 1.57 20.66; F146 11.00 1.66 20.26; F147 9.67 1.89 21.95; F148 9.29 0.34 20.49; I149 8.49 3.01 19.57", "the saddle": "O103 8.79 2.52 14.75; Ge115 8.80 2.51 16.69; Ge121 11.80 0.87 16.79; Ge126 9.41 -0.85 16.80; O127 9.32 4.33 16.71; O132 6.91 2.59 16.72; O133 10.70 2.43 16.65; O138 8.28 0.68 16.66; O139 10.58 0.06 17.90; C145 10.74 0.08 20.10; F146 11.94 -0.29 19.84; F147 10.74 0.84 21.16; F148 9.86 -0.85 20.15; I149 8.92 2.41 19.39", "the path's end": "O103 8.80 2.52 14.76; Ge115 8.78 2.54 16.88; Ge121 11.85 0.92 16.72; Ge126 9.35 -0.88 16.72; O127 9.32 4.35 16.68; O132 6.90 2.60 16.68; O133 10.69 2.42 16.72; O138 8.30 0.69 16.72; O139 10.63 -0.02 18.00; C145 10.97 -0.49 19.24; F146 11.78 -1.59 19.13; F147 11.64 0.41 19.93; F148 9.90 -0.86 19.92; I149 8.75 2.57 19.44"}, "run_times": ["search for the step's paths with the learned potential PET-MAD and D3(BJ) (149 atoms): 1,348 s on 16 vCPUs (AMD EPYC).", "starts for a second search with the learned potential PET-MAD and D3(BJ) (149 atoms): 350 s on 8 vCPUs (AMD EPYC).", "searches for saddles and their ends with a learned potential, and not DFT (149 atoms): 8 s on one shared H100.", "single points on a second search's paths with the learned potential PET-MAD and D3(BJ) (149 atoms): 86 s on 4 vCPUs (Intel Xeon).", "r²SCAN+rVV10 relaxation in VASP, with the learned potential PET-MAD choosing the steps, 7 runs (144 to 149 atoms): 844 to 3,158 s each on 32 vCPUs (AMD EPYC, Intel Xeon).", "r²SCAN+rVV10 single point in VASP, after a rough start in RPBE, 10 runs (144 to 149 atoms): 613 to 3,644 s each on 32 vCPUs (AMD EPYC, Intel Xeon).", "r²SCAN+rVV10 relaxation of a molecule in VASP, with the learned potential PET-MAD choosing the steps (5 atoms): 181 s on 8 vCPUs (AMD EPYC).", "r²SCAN+rVV10 single point of a molecule in VASP, after a rough start in RPBE (5 atoms): 87 s on 8 vCPUs (Intel Xeon).", "r²SCAN+rVV10 search for saddles and their ends in VASP, with the learned potential PET-MAD choosing the steps (149 atoms): 18,705 s on 32 vCPUs (AMD EPYC).", "rev-vdW-DF2 single point of a molecule in VASP, after a rough start in RPBE (5 atoms): 42 s on 8 vCPUs (AMD EPYC).", "RPBE single point of a molecule in VASP, after a rough start in RPBE (5 atoms): 22 s on 8 vCPUs (AMD EPYC).", "HSE06-D3(BJ) single point of a molecule in VASP, after a rough start in RPBE (5 atoms): 36 s on 8 vCPUs (AMD EPYC).", "rev-vdW-DF2 single point in VASP, after a rough start in RPBE, 4 runs (144 to 149 atoms): 534 to 2,357 s each on 16 vCPUs (AMD EPYC, Intel Xeon).", "RPBE single point in VASP, after a rough start in RPBE, 4 runs (144 to 149 atoms): 593 to 1,308 s each on 16 vCPUs (AMD EPYC, Intel Xeon).", "HSE06-D3(BJ) single point in VASP, after a rough start in RPBE, 4 runs (144 to 149 atoms): 900 to 7,492 s each on 32 vCPUs (AMD EPYC, Intel Xeon).", "r²SCAN+rVV10 force constants by finite differences in VASP, 4 runs (144 to 149 atoms): 9,015 to 34,719 s each on 32 vCPUs (AMD EPYC, Intel Xeon).", "r²SCAN+rVV10 force constants by finite differences in VASP (5 atoms): 777 s on 8 vCPUs (AMD EPYC)."]}